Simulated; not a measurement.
{"property": "binding energies and charge levels of a defect pair", "host": "monoclinic ZrO₂", "formula": "ZrO2", "space_group": "P2_1/c", "defect": "Sc on a site of Zr next to Si on a site of Zr", "symbol": "Sc_Zr–Si_Zr", "method": "The defects' values and the gaps are calculated by DFT, and not measured. The main ones are the hybrid HSE06's, with PBE0's and r²SCAN's beside them where those were obtained. The program is the DFT code, a plane-wave PAW code, at 420 eV, with one mean-value k-point in each supercell. In every functional the cell is held at r²SCAN's lattice, and the host's sites and the distances between them are r²SCAN's. At each charge r²SCAN relaxed many starts in the small cell (sites, bonds made or broken, spins and random moves), and the best of those in the main cell. HSE06 then relaxed the best few at the charges that might be stable, with further starts where a carrier might settle on one atom. PBE0, whose gap is wider, relaxed HSE06's lowest states again. Charged cells have Kumagai and Oba's correction (Phys. Rev. B 89, 195205), by our own code, with the static permittivity. Band edges are the perfect crystal's in the same functional, a hybrid's from a coarse mesh plus r²SCAN's change to a fine one, and they aren't shifted to the measured gap. As a check of the size, r²SCAN's lowest structures were relaxed again in the large cell. There is no spin–orbit coupling, dispersion term or vibrational energy. Each run's spin is collinear and fixed. Open shells with no net spin were tried only on dangling bonds in a covalent crystal, or where some moments had turned over by themselves. Holes on separate anions were mostly tried only with parallel spins, so their net spin is undecided.", "known_error": "Against 60 measured levels of pairs, most of them in Si and none a deep one in an oxide, this method's HSE06 missed by 0.09 eV on average and by at most 0.42, so close levels or spins may be in the wrong order, and 14 of the 60 came out metastable or at or beyond a band's edge. Against 18 measured binding energies HSE06 missed by 0.21 eV on average and by at most 0.74, nearly always binding too strongly. Other functionals' values weren't checked against measurements. Levels in wide-gap oxides and nitrides are probably less sure, since they move with the share of exact exchange. The large cell moved about 95% of r²SCAN's levels and bindings by 0.09 eV or less, though it tends to move a layered host's further. Searching 61 defects again, with three times the random moves, found a lower state in HSE06 for 5 of them, by 0.2 to 0.5 eV, and at 7 of 183 stable charges.", "definitions": "The two parts are nearest neighbours of their kinds of site, and an interstitial lies beside its partner or on an atom beside it. A binding energy is the separate parts' energy less the pair's, so it's positive where they attract. At a fixed charge the parts share it in the cheapest way that their counted states allow, which may leave a hole (h⁺) or an electron (e⁻) to the crystal. At a given Fermi level each has its own stable charge, and electrons come and go at that level. A neutral defect is the lowest of its neutral state and its charged ones with their carriers given to the crystal, at the band's edge or self-trapped. Each charge has the lowest sites, shape and spin that were found for it, so a level may join states on unlike sites. Levels are thermodynamic. Stable charges, structures and unlabelled values are HSE06's. A level at or just beyond an edge is of a localised state, and may lie inside the real gap, above all where HSE06's is too narrow. Another functional's values are for the same charges, from its own valence band, and may lie outside its own gap. They're left out where no such state was obtained in it, or its lowest isn't counted. A state isn't counted if a carrier has over 30% of its weight spread on the far half of the atoms, so shallow, hydrogen-like levels are missing, and such a donor or acceptor shows as charged across the gap. Nor is one in which the host breaks down at an extreme charge, by joining its anions with more holes than the parts bring or by further atoms leaving their sites, though most that have a milder charge's shape do count, as do most pairs with v_O at +2. Such states weren't searched in full. A state's energy is its cell's less the perfect cell's, with its electrons exchanged at the valence band's top and no reservoir for its atoms. Its nearest atoms are in Å from its middle. An atom's moment is the spin in its share of the cell, which can be a neighbour's dangling bond's. A small v is a vacancy.", "notes_with_values_in_HSE06_unless_they_name_another_method": ["Some of these results are doubtful; see the notes after them."], "band_gap_eV": {"HSE06": 5.21, "PBE0": 5.97, "r2SCAN": 4.16}, "binding_energies": {"at_fixed_charge": [{"reaction": "Sc_Zr(+1) + Si_Zr(+1) → Sc_Zr–Si_Zr(+2)", "binding_eV": {"HSE06": 0.33, "PBE0": 0.32}}, {"reaction": "Sc_Zr(0) + Si_Zr(+1) → Sc_Zr–Si_Zr(+1)", "doubt": "Undecided, since in HSE06 it would move by +0.7 eV with the rearranged states that aren't counted.", "binding_eV": {"HSE06": 0.3, "PBE0": 0.3, "r2SCAN": 0.32, "r2SCAN_in_the_large_cell": 0.32}}, {"reaction": "Sc_Zr(-1) + Si_Zr(+1) → Sc_Zr–Si_Zr(0)", "binding_eV": {"HSE06": 0.38, "PBE0": 0.38, "r2SCAN": 0.47, "r2SCAN_in_the_large_cell": 0.46}}, {"reaction": "Sc_Zr(-1) + Si_Zr(0) → Sc_Zr–Si_Zr(-1)", "binding_eV": {"HSE06": 0.26, "PBE0": 0.26, "r2SCAN": 0.23, "r2SCAN_in_the_large_cell": 0.21}}, {"reaction": "Sc_Zr(-1) + Si_Zr(-1) → Sc_Zr–Si_Zr(-2)", "binding_eV": {"HSE06": 0.14, "PBE0": 0.14, "r2SCAN": 0.15, "r2SCAN_in_the_large_cell": 0.13}}, {"reaction": "Sc_Zr(-1) + Si_Zr(-2) → Sc_Zr–Si_Zr(-3)", "binding_eV": {"HSE06": -0.12, "PBE0": -0.13, "r2SCAN": -0.09, "r2SCAN_in_the_large_cell": -0.12}}], "by_fermi_level_in_HSE06": [{"fermi_level": "the host's own trapped hole's", "reaction": "Sc_Zr(+1) + Si_Zr(+1) → Sc_Zr–Si_Zr(+2)", "binding_eV": {"HSE06": 0.33}}, {"fermi_level": "mid-gap", "reaction": "Sc_Zr(-1) + Si_Zr(0) → Sc_Zr–Si_Zr(-1)", "binding_eV": {"HSE06": 0.26}}, {"fermi_level": "the conduction band's bottom", "reaction": "Sc_Zr(-1) + Si_Zr(-2) → Sc_Zr–Si_Zr(-3)", "binding_eV": {"HSE06": -0.12}}], "between_neutral_defects_in_HSE06": {"binding_eV": {"HSE06": 0.55}, "with_their_carriers_in_the_crystal": []}}, "stable_charges_in_HSE06": [2, 1, 0, -1, -2, -3], "charge_transition_levels": [{"transition": "(+2/+1)", "above_valence_band_eV": {"HSE06": 0.37, "PBE0": 0.74}, "below_conduction_band_in_HSE06_eV": 4.84}, {"transition": "(+1/0)", "above_valence_band_eV": {"HSE06": 0.5, "PBE0": 0.89, "r2SCAN": -0.06, "r2SCAN_in_the_large_cell": -0.07}, "below_conduction_band_in_HSE06_eV": 4.7}, {"transition": "(0/-1)", "above_valence_band_eV": {"HSE06": 0.87, "PBE0": 1.27, "r2SCAN": 0.38, "r2SCAN_in_the_large_cell": 0.38}, "below_conduction_band_in_HSE06_eV": 4.33}, {"transition": "(-1/-2)", "above_valence_band_eV": {"HSE06": 4.86, "PBE0": 5.24, "r2SCAN": 4.03, "r2SCAN_in_the_large_cell": 4.06}, "below_conduction_band_in_HSE06_eV": 0.34}, {"transition": "(-2/-3)", "above_valence_band_eV": {"HSE06": 5.09, "PBE0": 5.5, "r2SCAN": 4.44, "r2SCAN_in_the_large_cell": 4.45}, "below_conduction_band_in_HSE06_eV": 0.12}], "parts_alone": {"Sc_Zr": {"stable_charges_in_HSE06": [1, 0, -1], "charge_transition_levels": [{"transition": "(+1/0)", "above_valence_band_eV": {"HSE06": 0.34, "PBE0": 0.73}, "below_conduction_band_in_HSE06_eV": 4.87}, {"transition": "(0/-1)", "above_valence_band_eV": {"HSE06": 0.58, "PBE0": 0.97, "r2SCAN": 0.08, "r2SCAN_in_the_large_cell": 0.07}, "below_conduction_band_in_HSE06_eV": 4.62}]}, "Si_Zr": {"stable_charges_in_HSE06": [1, 0, -1, -2], "charge_transition_levels": [{"transition": "(+1/0)", "above_valence_band_eV": {"HSE06": 0.76, "PBE0": 1.15, "r2SCAN": 0.15, "r2SCAN_in_the_large_cell": 0.14}, "below_conduction_band_in_HSE06_eV": 4.45}, {"transition": "(0/-1)", "above_valence_band_eV": {"HSE06": 4.74, "PBE0": 5.12, "r2SCAN": 3.94, "r2SCAN_in_the_large_cell": 3.98}, "below_conduction_band_in_HSE06_eV": 0.47}, {"transition": "(-1/-2)", "above_valence_band_eV": {"HSE06": 4.83, "PBE0": 5.23, "r2SCAN": 4.2, "r2SCAN_in_the_large_cell": 4.2}, "below_conduction_band_in_HSE06_eV": 0.38}]}}, "states": [{"method": "HSE06", "charge": 2, "stable_for_fermi_levels_eV": [0.0, 0.37], "net_spin_μB": 3, "structure": "One Sc lies on a 7-fold site of Zr, with 6 O at 2.06 to 2.18 Å. One Si lies 0.62 Å from a 7-fold site of Zr, with 5 O at 1.65 to 1.83 Å. Those two atoms are 4.37 Å apart. Its largest moments, in μB, are 0.83 on O, 0.77 on O, 0.64 on O and 0.43 on O.", "energy_eV": {"HSE06": 5605.899}, "of_which_Kumagai_Oba_correction_eV": -0.095, "nearest_atoms": ["Sc 1.48 -1.57 -0.30", "Si -1.48 1.57 0.30", "O -0.01 2.29 0.47", "O -1.06 0.13 -0.53", "O -2.60 2.44 1.30", "O -2.24 2.34 -1.10", "O -1.02 0.45 1.67", "O 2.87 -2.73 -1.30", "O 0.42 -2.28 -1.96", "O 1.93 -0.07 1.09", "O 2.38 -0.04 -1.53", "O 2.40 -2.67 1.34", "O -0.08 -2.86 0.52", "O -3.44 -0.26 1.24", "O -2.91 -0.22 -1.64"], "next_state_found": {"method": "HSE06", "higher_by_eV": {"HSE06": 0.0}, "net_spin_μB": 1, "structure": "One Sc lies on a 7-fold site of Zr, with 6 O at 2.06 to 2.18 Å. One Si lies 0.62 Å from a 7-fold site of Zr, with 5 O at 1.65 to 1.83 Å. Those two atoms are 4.37 Å apart. Its largest moments, in μB, are 0.83 on O, -0.77 on O, 0.64 on O and 0.43 on O. With opposed moments it may be a broken-symmetry stand-in, in which case the true spin state and the gaps to other spins may differ."}}, {"method": "HSE06", "charge": 1, "stable_for_fermi_levels_eV": [0.37, 0.5], "net_spin_μB": 2, "structure": "One Sc lies on a 7-fold site of Zr, with 6 O at 2.05 to 2.18 Å. One Si lies 0.50 Å from a 7-fold site of Zr, with 5 O at 1.66 to 1.83 Å. Those two atoms are 4.29 Å apart. Its largest moments, in μB, are 0.77 on O, 0.56 on O and 0.41 on O.", "energy_eV": {"HSE06": 5606.267}, "of_which_Kumagai_Oba_correction_eV": -0.123, "nearest_atoms": ["Sc 1.49 -1.51 -0.31", "Si -1.49 1.51 0.31", "O 0.00 2.25 0.40", "O -1.22 0.07 -0.60", "O -2.60 2.50 1.28", "O -1.00 0.56 1.79", "O -2.26 2.38 -1.11", "O 2.88 -2.66 -1.31", "O 0.42 -2.21 -1.96", "O 1.94 -0.02 1.08", "O 2.38 0.03 -1.54", "O -0.06 -2.79 0.50", "O 2.41 -2.61 1.33", "O -3.42 -0.14 1.21", "O -2.98 -0.16 -1.72"], "next_state_found": {"method": "HSE06", "higher_by_eV": {"HSE06": 0.04}, "net_spin_μB": 2, "structure": "One Si lies 0.62 Å from a 7-fold site of Zr, with 5 O at 1.65 to 1.84 Å. One Sc lies on a 7-fold site of Zr, with 6 O at 2.06 to 2.28 Å. Those two atoms are 4.38 Å apart. Its largest moments, in μB, are 0.83 on O, 0.65 on O and 0.43 on O."}}, {"method": "HSE06", "charge": 0, "stable_for_fermi_levels_eV": [0.5, 0.87], "net_spin_μB": 1, "structure": "One Si lies 0.49 Å from a 7-fold site of Zr, with 5 O at 1.66 to 1.83 Å. One Sc lies on a 7-fold site of Zr, with 6 O at 2.05 to 2.29 Å. Those two atoms are 4.29 Å apart. Its largest moments, in μB, are 0.55 on O and 0.42 on O.", "energy_eV": {"HSE06": 5606.772}, "of_which_Kumagai_Oba_correction_eV": 0, "nearest_atoms": ["Si -1.45 -1.55 0.30", "Sc 1.45 1.55 -0.30", "O 0.04 -2.30 0.38", "O -1.17 -0.12 -0.61", "O -2.54 -2.55 1.27", "O -0.96 -0.61 1.79", "O -2.22 -2.43 -1.12", "O 0.12 2.94 0.43", "O 2.90 2.62 -1.32", "O 0.50 2.08 -2.11", "O 1.96 -0.01 1.07", "O 2.50 2.56 1.33", "O 2.43 -0.09 -1.55", "O -3.37 0.08 1.20", "O -2.93 0.10 -1.73"], "next_state_found": {"method": "HSE06", "higher_by_eV": {"HSE06": 0.06}, "net_spin_μB": 1, "structure": "One Sc lies on a 7-fold site of Zr, with 7 O at 2.03 to 2.81 Å. One Si lies 0.55 Å from a 7-fold site of Zr, with 4 O at 1.63 to 1.69 Å. Those two atoms are 3.19 Å apart. Its largest moments, in μB, are 0.65 on O and 0.32 on O."}}, {"method": "HSE06", "charge": -1, "stable_for_fermi_levels_eV": [0.87, 4.86], "net_spin_μB": 0, "structure": "One Sc lies on a 7-fold site of Zr, with 7 O at 2.06 to 2.36 Å. One Si lies 0.81 Å from a 7-fold site of Zr, with 4 O at 1.64 to 1.71 Å. Those two atoms are 2.88 Å apart.", "energy_eV": {"HSE06": 5607.647}, "of_which_Kumagai_Oba_correction_eV": 0.257, "nearest_atoms": ["Sc 1.01 -0.44 0.93", "Si -1.01 0.44 -0.93", "O -0.40 1.49 -2.03", "O -0.52 0.91 0.57", "O -0.07 -0.91 -1.04", "O -2.61 0.94 -0.60", "O -0.26 -1.91 1.60", "O 2.42 -1.54 -0.18", "O 1.66 1.07 2.29", "O 2.12 -1.50 2.51", "O 2.10 1.18 -0.40", "O -2.78 -1.71 -0.05", "O -2.78 1.22 -3.24"], "next_state_found": {"method": "HSE06", "higher_by_eV": {"HSE06": 0.1}, "net_spin_μB": 0, "structure": "One Si lies 0.57 Å from a 7-fold site of Zr, with 4 O at 1.63 to 1.70 Å. One Sc lies on a 7-fold site of Zr, with 7 O at 2.04 to 2.31 Å. Those two atoms are 2.98 Å apart."}}, {"method": "HSE06", "charge": -2, "stable_for_fermi_levels_eV": [4.86, 5.09], "net_spin_μB": 1, "structure": "One Sc lies on a 7-fold site of Zr, with 7 O at 2.05 to 2.34 Å and 1 Si at 2.88 Å. One Si lies 0.70 Å from a 7-fold site of Zr, with 3 O at 1.65 to 1.67 Å and 1 Sc at 2.88 Å. Those two atoms are 2.88 Å apart. Its largest moments, in μB, are 0.60 on Si.", "energy_eV": {"HSE06": 5612.51}, "of_which_Kumagai_Oba_correction_eV": 0.654, "nearest_atoms": ["Sc 0.96 -0.32 1.02", "Si -0.96 0.32 -1.02", "O 0.21 -0.85 -0.98", "O -0.38 1.58 -1.94", "O -0.78 0.87 0.55", "O -0.30 -1.80 1.69", "O 1.59 1.18 2.39", "O 2.47 -1.44 -0.02", "O 2.06 -1.38 2.64", "O 2.04 1.30 -0.26", "O -3.31 1.38 -0.10", "O -2.82 -1.54 0.06", "O -2.35 -1.47 -2.79", "O -2.84 1.32 -3.04"], "next_state_found": {"method": "HSE06", "higher_by_eV": {"HSE06": 0.09}, "net_spin_μB": 1, "structure": "One Sc lies on a 7-fold site of Zr, with 7 O at 2.05 to 2.39 Å. One Si lies 0.68 Å from a 7-fold site of Zr, with 3 O at 1.65 to 1.69 Å. Those two atoms are 3.67 Å apart. Its largest moments, in μB, are 0.60 on Si."}}, {"method": "HSE06", "charge": -3, "stable_for_fermi_levels_eV": [5.09, 5.21], "net_spin_μB": 0, "structure": "One Sc lies on a 7-fold site of Zr, with 7 O at 2.07 to 2.33 Å. One Si lies 0.55 Å from a 7-fold site of Zr, with 3 O at 1.75 to 1.79 Å. Those two atoms are 2.94 Å apart.", "energy_eV": {"HSE06": 5617.602}, "of_which_Kumagai_Oba_correction_eV": 1.221, "nearest_atoms": ["Sc 1.00 -0.28 1.04", "Si -1.00 0.28 -1.04", "O 0.38 -0.79 -0.92", "O -0.26 1.64 -1.91", "O -0.69 0.91 0.60", "O -0.24 -1.79 1.74", "O 1.67 1.20 2.45", "O 2.60 -1.42 0.04", "O 2.13 -1.36 2.69", "O 2.14 1.33 -0.20", "O -3.32 1.43 0.00", "O -2.33 -1.52 -2.80", "O -2.82 -1.58 0.14", "O -2.79 1.36 -3.03"], "next_state_found": {"method": "HSE06", "higher_by_eV": {"HSE06": 0.11}, "net_spin_μB": 0, "structure": "One Sc lies on a 7-fold site of Zr, with 7 O at 2.06 to 2.33 Å. One Si lies 0.53 Å from a 7-fold site of Zr, with 3 O at 1.73 to 1.83 Å. Those two atoms are 3.50 Å apart."}}], "search": {"charges_tried": [-5, -4, -3, -2, -1, 0, 1, 2], "r2SCAN_relaxations_in_the_small_cell": 522, "r2SCAN_relaxations_in_the_main_cell": 59, "HSE06_relaxations": 42}, "host_crystal": {"lattice": "relaxed in r²SCAN", "primitive_cell_Å": ["5.1540 0.0000 -0.0098", "0.0000 5.2256 0.0000", "-0.8618 0.0000 5.2606"], "atoms_Å": ["Zr 0.9036 0.2201 1.5249", "Zr 3.3885 5.0055 3.7259", "Zr 3.8195 2.8328 1.0956", "Zr 0.4727 2.3927 4.1552", "O -0.1904 3.8812 2.7459", "O 4.4826 1.3444 2.5049", "O 4.0516 1.2684 5.1352", "O 0.2405 3.9572 0.1156", "O 1.6574 0.8734 3.4432", "O 2.6348 4.3522 1.8076", "O 2.2039 3.4861 4.4379", "O 2.0883 1.7394 0.8129"], "static_permittivity_in_r2SCAN_xx_yy_zz": [22.5, 21.0, 16.8], "supercells": {"small": {"atoms": 72, "nearest_image_Å": 9.6}, "main": {"atoms": 144, "nearest_image_Å": 12.5, "matrix": [[-1, -2, -1], [1, -2, 1], [-2, 1, 1]], "k_point": [0.23, -0.23, 0.208]}, "large": {"atoms": 288, "nearest_image_Å": 16}}}, "notes_on_the_results": {"notes_with_values_in_HSE06_unless_they_name_another_method": ["Sc_Zr–Si_Zr(+2) has another spin within 0.1 eV, so its spin is undecided.", "Sc_Zr–Si_Zr(-2) has more electrons than such parts usually hold, near the conduction band, so some may be the host's own.", "Sc_Zr–Si_Zr(-3) has more electrons than such parts usually hold, near the conduction band, so some may be the host's own.", "Sc_Zr–Si_Zr(+1) has a state in which atoms of the host have joined or left their sites to take the further holes, which isn't counted. It would lie under the less positive charges for a Fermi level below 1.37 eV. The state that is given lies 1.35 eV above it.", "Sc_Zr–Si_Zr(+2) has a state in which atoms of the host have joined or left their sites to take the further holes, which isn't counted. It would lie under the less positive charges for a Fermi level below 1.03 eV. The state that is given lies 1.35 eV above it.", "Sc_Zr(+1) has a state in which atoms of the host have joined or left their sites to take the further holes, which isn't counted. It would lie under the less positive charges for a Fermi level below 1.00 eV. The state that is given lies 1.08 eV above it.", "Sc_Zr(+2) has a state in which atoms of the host have joined or left their sites to take the further holes, which isn't counted. It would lie under the less positive charges for a Fermi level below 0.79 eV.", "Si_Zr(-2) has more electrons than such parts usually hold, near the conduction band, so some may be the host's own.", "In HSE06 the host traps a hole by itself, 0.17 eV from the band's edge, so a further one that a defect holds no more than 0.05 eV deeper isn't counted."]}, "run_times": ["search of many r²SCAN relaxations, four at a time, in the small cell, 10 runs (72 atoms): 722 to 2,740 s each on 16 vCPUs (AMD EPYC).", "r²SCAN relaxation, in the main cell, 61 runs: 39 to 326 s each on 8 vCPUs (AMD EPYC, Intel Xeon).", "HSE06 band edges, in the primitive cell (12 atoms): 15 s on 32 vCPUs (AMD EPYC).", "r²SCAN band edges, in the primitive cell, 2 runs (12 atoms): 4 to 33 s each on 32 vCPUs (AMD EPYC).", "HSE06 relaxation, in the main cell, 43 runs: 6 to 25 s each on one H100.", "r²SCAN relaxation, in the large cell, 7 runs: 4 to 11 s each on one H100.", "PBE0 relaxation, in the main cell, 7 runs: 6 to 9 s each on one H100.", "PBE0 band edges, in the primitive cell (12 atoms): 13 s on 32 vCPUs (AMD EPYC)."]}